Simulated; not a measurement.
{"formula": "Ba4Pu3MoO12", "space_group": "Im-3m", "property": "effective masses", "method": {"name": "r²SCAN without spin–orbit coupling or phonons, as the bare bands' conductivity masses, averaged over each edge's carriers at 300 K", "program": "The DFT code and BoltzTraP2 26.3.1"}, "notes": ["The distance to the next band is the least at one k-point, among the states within 0.1 eV of the edge.", "The masses are averaged over magnetic domains.", "A density-of-states mass is that of one band with both spins which would hold as many carriers.", "The moments are held in their order, which a real crystal may have lost at 300 K. Another order, even of nearly the same energy, can halve or double a heavy mass.", "The calculated cell is nearly 4 copies of a smaller one. That folds the bands, so the next band can be the same one, brought from another wavevector.", "In reality an actinide's 5f bands are much changed by spin–orbit coupling and by correlation, which are left out, so the figures for any edge that is made of them are only a rough guide.", "The remaining notes are on the crystal's structure and ground state.", "A partly filled 5f shell has several states in r²SCAN, and a calculation can end in one that is up to 0.1 eV per atom above the lowest, with another gap and another ranking of the magnetic orders.", "r²SCAN puts the filled 5f levels of plutonium too high and the empty ones too low, so the real gap may be much wider than r²SCAN's, as it was by 1.5 to 2 eV in our tests of three dioxides.", "r²SCAN can choose the wrong magnetic order, or give one to a crystal that really has none."], "caution": "Some of these results are doubtful; see the notes after them.", "values": {"electron_mass_mₑ": 1.0, "electron_density_of_states_mass_mₑ": 0.92, "effective_density_of_conduction_states_at_300_K_per_cm3": 2.2e+19, "distance_to_the_next_conduction_band_of_its_spin_eV": 0.05, "distance_to_the_conduction_bottom_of_the_other_spin_eV": 0.5, "hole_mass_mₑ": 12, "hole_density_of_states_mass_mₑ": 12, "effective_density_of_valence_states_at_300_K_per_cm3": 1.1e+21, "distance_to_the_next_valence_band_of_its_spin_eV": 0.0, "distance_to_the_valence_top_of_the_other_spin_eV": 0.23}, "structure": {"cell": {"a": 8.638}, "sites": [["Ba", "8c", 0.25, 0.25, 0.25], ["Pu", "6b", 0, 0.5, 0.5], ["Mo", "2a", 0, 0, 0], ["O", "12d", 0.25, 0, 0.5], ["O", "12e", 0.2379, 0, 0]], "relaxed_in": "r²SCAN", "starting_structure": "a calculated one from the Alexandria database"}, "ground_state": {"method": "r²SCAN", "program": "dft", "energy_above_hull_meV_per_atom": 66, "magnetic_order": "ferrimagnetic"}, "notes_on_the_results": {"notes": ["Two bands of one spin meet at the valence top, to within 5 meV.", "The gap of these bands, 0.37 eV, is well under HSE06's, 1.46, but HSE06 can overstate the gaps of such compounds, so either may be the nearer.", "The real crystal may be a metal, without these band edges.", "The remaining notes are on the crystal's structure and ground state.", "The ground state's moments on plutonium are the spins alone, without the orbital moments that spin–orbit coupling brings. The real moments on plutonium, and their order, may be quite different, or they may vanish.", "In its magnetic order, a distortion strains the crystal by up to 0.6% and shifts atoms by up to 0.04 Å, which is averaged out in the structure that is given."], "on_the_method": {"known_error": "We have no test on magnets or on bands as narrow as its holes', whose masses depend strongly on the functional, and whose real carriers often hop as small polarons."}}, "run_times": {"this_property": ["r²SCAN single point with band energies, 6 runs (20 atoms, 5×5×5 k-mesh, spin-polarised): from 57 s (bands at 1 k-point) to 3.0 min (bands at 320 k-points) on 16 vCPUs (Intel Xeon), summing to 11 min.", "BoltzTraP2, band interpolation and Boltzmann transport (20 atoms, 7 bands, 273 irreducible k-points): 4 s on 4 vCPUs (Intel Xeon).", "Together these used 2.9 vCPU-hours."]}}